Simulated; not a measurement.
{"formula": "Ba8RhPt3", "space_group": "R-3m", "property": "orbital make-up of the electronic states", "method": {"name": "r²SCAN+rVV10, with Löwdin's projections of the states", "program": "our DFT code", "known_error": "In our tests on 61 crystals, our DFT code and VASP agreed within 0.05 eV on a centre and 1 point on a share nine times in ten, but another choice of orbitals often changes a share by 10 to 60% of itself, and typically moves a centre by 0.1 eV, or by 0.3 for an early metal's d and 0.7 for a metal's p."}, "notes": ["Our DFT code projects the states on free atoms' orbitals, made orthogonal by Löwdin's method, and our own script averages over energy, so counts and shares are approximate.", "A shell's centre is the mean energy of the middle 80% of its filled states, over all its element's atoms, and its marks are the means around their 10% and 90% points. Its count includes its share of the bonds, so a formally empty shell has one too.", "Energies are from the Fermi level, and states are counted down to −12 eV, or −17 for Ba 5p. A shell may have gaps between its marks, so its centre is a mean and needn't be a level. Weight in a distant band can pull a mark far out, and the centre too.", "Densities of states are of both spins, and are converged to about 5%, except beside narrow peaks and in dips. Those at the Fermi level are averaged over about 0.1 eV, so beside a steep edge they take in its tail.", "The rest of the states lies in shells that aren't named, such as most elements' outer s, or in no orbital, as between the atoms. Most metals' empty p shells aren't projected on, so their neighbours' counts and shares take in part of that weight.", "The empty d shell of Ba is projected on for the shares, and not for the counts.", "The d shell of Ba is wide enough to take in part of the neighbours' states, so its weight at the Fermi level can be too high.", "These states are calculated without spin–orbit coupling, which would split Ba 5p and Pt 5d."], "structure": {"cell": {"a": 9.088, "c": 21.904}, "sites": [["Ba", "6c", 0, 0, 0.258], ["Ba", "18h", 0.1635, 0.8365, 0.0751], ["Rh", "3a", 0, 0, 0], ["Pt", "9e", 0.5, 0, 0]], "relaxed_in": "r²SCAN+rVV10", "starting_structure": "a calculated one from the Alexandria database"}, "values": {"filled_shells": {"Ba 5p": {"electrons_per_atom": 6.0, "centre_eV": -13.97, "lower_mark_eV": -14.2, "upper_mark_eV": -13.8}, "Rh 4d": {"electrons_per_atom": 9.1, "centre_eV": -1.6, "lower_mark_eV": -1.7, "upper_mark_eV": -1.4}, "Pt 5d": {"electrons_per_atom": 9.5, "centre_eV": -2.89, "lower_mark_eV": -3.2, "upper_mark_eV": -2.7}}, "states_at_the_fermi_level_per_eV_per_atom": 0.46, "mean_states_per_eV_per_atom_in_ranges_from_the_fermi_level": {"−1.5 to 0 eV": 0.62, "−0.3 to 0 eV": 0.55, "0 to 0.3 eV": 0.46, "0 to 1.5 eV": 0.94}, "shares_at_the_fermi_level_percent": {"Ba 5d": 65, "Pt 5d": 2, "Rh 4d": 2, "the rest": 32}, "states_at_the_fermi_level_per_eV_per_atom_of_its_element": {"Ba 5d": 0.45, "Rh 4d": 0.084, "Pt 5d": 0.033}}, "ground_state": {"method": "r²SCAN+rVV10", "program": "our DFT code", "energy_above_hull_meV_per_atom": 2, "magnetic_order": "none"}, "notes_on_the_results": {"notes": ["Within 1.5 eV of the Fermi level the density of states, per eV and atom and averaged over about 0.1 eV, is highest (2.07) at the lower end of that range. Within 1.5 eV of the Fermi level it is lowest (0.13) at −1.10 eV."]}, "run_times": {"this_property": ["Our DFT code, r²SCAN+rVV10 single point with density of states, 2 runs (12 atoms, 5×5×5 k-mesh, 9×9×9 k-mesh for the density of states): 39 to 41 s each on 16 vCPUs (AMD EPYC).", "Of these, the runs added for the analysis of the shells (methods run: r²SCAN+rVV10) used 10 vCPU-minutes.", "Of these, the runs added for the analysis of the Fermi level (methods run: r²SCAN+rVV10) used 11 vCPU-minutes.", "A calculation may also rest on runs that weren't added for it."]}}